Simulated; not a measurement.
{"formula": "LuY7O12", "space_group": "I2_12_12_1", "property": "shifts of the vibrations at Γ with pressure", "method": {"name": "harmonic modes at Γ, from force constants by perturbation theory in r²SCAN, in cells with 2% less and more volume, with the shape and atoms relaxed", "program": "The DFT code, with our own scripts for the modes and their slopes", "known_error": "In our tests on 14 insulators without moments, half of 62 measured slopes, all under 10 cm⁻¹ per GPa, were met within 0.4, and nine in ten within 1.1."}, "notes": ["A Grüneisen parameter is −d ln ν/d ln V, and a slope is that times the frequency over the bulk modulus, both at zero pressure and 0 K.", "In our tests, two codes' Grüneisen parameters differed by up to 0.15 for lines above 170 cm⁻¹, and mostly by up to 0.4 for those from 90 to 150, and none under 90 was compared. For a line near 90 cm⁻¹ that pressure softens fast, they were −5.9 and −4.4.", "Polar modes are taken at their transverse frequencies.", "The remaining notes are on the crystal's structure and ground state.", "The gap in r²SCAN is typically 20 to 30% too narrow, by our tests."], "values": {"highest_mode_slope_cm-1_per_GPa": 5.2, "highest_mode_gruneisen_parameter": 1.33, "least_gruneisen_parameter_of_modes_from_50_cm-1": -0.4, "modes": [{"frequency_cm-1": 104, "symmetry": "B1", "allowed_in": "Raman and infrared", "gruneisen_parameter": 0.1, "slope_cm-1_per_GPa": 0.0, "kinetic_energy_and_motion": "Lu 66%, Y 28%"}, {"frequency_cm-1": 105, "symmetry": "A", "allowed_in": "Raman", "gruneisen_parameter": -0.4, "slope_cm-1_per_GPa": -0.3, "kinetic_energy_and_motion": "Y 56%, Lu 38%"}, {"frequency_cm-1": 112, "symmetry": "B2", "allowed_in": "Raman and infrared", "gruneisen_parameter": 0.5, "slope_cm-1_per_GPa": 0.4, "kinetic_energy_and_motion": "Lu 62%, Y 32%"}, {"frequency_cm-1": 117, "symmetry": "B3", "allowed_in": "Raman and infrared", "gruneisen_parameter": -0.3, "slope_cm-1_per_GPa": -0.3, "kinetic_energy_and_motion": "Y 88%"}, {"frequency_cm-1": 117, "symmetry": "A", "allowed_in": "Raman", "gruneisen_parameter": 0.4, "slope_cm-1_per_GPa": 0.3, "kinetic_energy_and_motion": "Y 66%, Lu 27%"}, {"frequency_cm-1": 118, "symmetry": "B1", "allowed_in": "Raman and infrared", "gruneisen_parameter": 0.6, "slope_cm-1_per_GPa": 0.5, "kinetic_energy_and_motion": "Y 50%, Lu 44%"}, {"frequency_cm-1": 119, "symmetry": "B3", "allowed_in": "Raman and infrared", "gruneisen_parameter": 0.3, "slope_cm-1_per_GPa": 0.3, "kinetic_energy_and_motion": "Y 48%, Lu 45%"}, {"frequency_cm-1": 120, "symmetry": "B2", "allowed_in": "Raman and infrared", "gruneisen_parameter": -0.3, "slope_cm-1_per_GPa": -0.2, "kinetic_energy_and_motion": "Y 85%"}, {"frequency_cm-1": 125, "symmetry": "B1", "allowed_in": "Raman and infrared", "gruneisen_parameter": 0.1, "slope_cm-1_per_GPa": 0.1, "kinetic_energy_and_motion": "Y 79%"}, {"frequency_cm-1": 129, "symmetry": "A", "allowed_in": "Raman", "gruneisen_parameter": 0.6, "slope_cm-1_per_GPa": 0.5, "kinetic_energy_and_motion": "Y 92%"}, {"frequency_cm-1": 130, "symmetry": "B3", "allowed_in": "Raman and infrared", "gruneisen_parameter": 0.6, "slope_cm-1_per_GPa": 0.5, "kinetic_energy_and_motion": "Y 89%"}, {"frequency_cm-1": 131, "symmetry": "B2", "allowed_in": "Raman and infrared", "gruneisen_parameter": 0.2, "slope_cm-1_per_GPa": 0.2, "kinetic_energy_and_motion": "Y 71%, Lu 21%"}, {"frequency_cm-1": 142, "symmetry": "B2", "allowed_in": "Raman and infrared", "gruneisen_parameter": 1.1, "slope_cm-1_per_GPa": 1.1, "kinetic_energy_and_motion": "Y 52%, Lu 44%"}, {"frequency_cm-1": 149, "symmetry": "A", "allowed_in": "Raman", "gruneisen_parameter": 1.2, "slope_cm-1_per_GPa": 1.2, "kinetic_energy_and_motion": "Y 78%"}, {"frequency_cm-1": 152, "symmetry": "B2", "allowed_in": "Raman and infrared", "gruneisen_parameter": 1.1, "slope_cm-1_per_GPa": 1.1, "kinetic_energy_and_motion": "Y 75%, Lu 20%"}, {"frequency_cm-1": 153, "symmetry": "B1", "allowed_in": "Raman and infrared", "gruneisen_parameter": 0.8, "slope_cm-1_per_GPa": 0.9, "kinetic_energy_and_motion": "Y 91%"}, {"frequency_cm-1": 155, "symmetry": "B3", "allowed_in": "Raman and infrared", "gruneisen_parameter": 0.8, "slope_cm-1_per_GPa": 0.9, "kinetic_energy_and_motion": "Y 93%"}, {"frequency_cm-1": 159, "symmetry": "B1", "allowed_in": "Raman and infrared", "gruneisen_parameter": 1.1, "slope_cm-1_per_GPa": 1.2, "kinetic_energy_and_motion": "Y 83%"}, {"frequency_cm-1": 161, "symmetry": "B2", "allowed_in": "Raman and infrared", "gruneisen_parameter": 1.0, "slope_cm-1_per_GPa": 1.1, "kinetic_energy_and_motion": "Y 86%"}, {"frequency_cm-1": 163, "symmetry": "B3", "allowed_in": "Raman and infrared", "gruneisen_parameter": 1.1, "slope_cm-1_per_GPa": 1.2, "kinetic_energy_and_motion": "Y 80%"}, {"frequency_cm-1": 170, "symmetry": "B3", "allowed_in": "Raman and infrared", "gruneisen_parameter": 1.09, "slope_cm-1_per_GPa": 1.2, "kinetic_energy_and_motion": "Y 92%"}, {"frequency_cm-1": 177, "symmetry": "B2", "allowed_in": "Raman and infrared", "gruneisen_parameter": 1.21, "slope_cm-1_per_GPa": 1.4, "kinetic_energy_and_motion": "Y 94%"}, {"frequency_cm-1": 177, "symmetry": "B1", "allowed_in": "Raman and infrared", "gruneisen_parameter": 1.14, "slope_cm-1_per_GPa": 1.3, "kinetic_energy_and_motion": "Y 95%"}, {"frequency_cm-1": 180, "symmetry": "B1", "allowed_in": "Raman and infrared", "gruneisen_parameter": 1.38, "slope_cm-1_per_GPa": 1.6, "kinetic_energy_and_motion": "Y 92%"}, {"frequency_cm-1": 180, "symmetry": "A", "allowed_in": "Raman", "gruneisen_parameter": 1.04, "slope_cm-1_per_GPa": 1.2, "kinetic_energy_and_motion": "Y 78%"}, {"frequency_cm-1": 182, "symmetry": "B3", "allowed_in": "Raman and infrared", "gruneisen_parameter": 1.28, "slope_cm-1_per_GPa": 1.6, "kinetic_energy_and_motion": "Y 92%"}, {"frequency_cm-1": 187, "symmetry": "B2", "allowed_in": "Raman and infrared", "gruneisen_parameter": 1.27, "slope_cm-1_per_GPa": 1.6, "kinetic_energy_and_motion": "Y 92%"}, {"frequency_cm-1": 189, "symmetry": "B1", "allowed_in": "Raman and infrared", "gruneisen_parameter": 1.22, "slope_cm-1_per_GPa": 1.5, "kinetic_energy_and_motion": "Y 86%"}, {"frequency_cm-1": 193, "symmetry": "B3", "allowed_in": "Raman and infrared", "gruneisen_parameter": 1.28, "slope_cm-1_per_GPa": 1.6, "kinetic_energy_and_motion": "Y 91%"}, {"frequency_cm-1": 195, "symmetry": "A", "allowed_in": "Raman", "gruneisen_parameter": 0.98, "slope_cm-1_per_GPa": 1.3, "kinetic_energy_and_motion": "Y 90%"}, {"frequency_cm-1": 211, "symmetry": "B1", "allowed_in": "Raman and infrared", "gruneisen_parameter": 1.46, "slope_cm-1_per_GPa": 2.0, "kinetic_energy_and_motion": "Y 70%, Lu 19%"}, {"frequency_cm-1": 223, "symmetry": "B3", "allowed_in": "Raman and infrared", "gruneisen_parameter": 1.43, "slope_cm-1_per_GPa": 2.1, "kinetic_energy_and_motion": "Y 82%"}, {"frequency_cm-1": 224, "symmetry": "A", "allowed_in": "Raman", "gruneisen_parameter": 1.3, "slope_cm-1_per_GPa": 1.9, "kinetic_energy_and_motion": "Y 86%"}, {"frequency_cm-1": 227, "symmetry": "B1", "allowed_in": "Raman and infrared", "gruneisen_parameter": 1.36, "slope_cm-1_per_GPa": 2.0, "kinetic_energy_and_motion": "Y 79%"}, {"frequency_cm-1": 229, "symmetry": "B2", "allowed_in": "Raman and infrared", "gruneisen_parameter": 1.31, "slope_cm-1_per_GPa": 2.0, "kinetic_energy_and_motion": "Y 82%"}, {"frequency_cm-1": 234, "symmetry": "A", "allowed_in": "Raman", "gruneisen_parameter": 1.6, "slope_cm-1_per_GPa": 2.5, "kinetic_energy_and_motion": "Y 88%"}, {"frequency_cm-1": 235, "symmetry": "B2", "allowed_in": "Raman and infrared", "gruneisen_parameter": 1.55, "slope_cm-1_per_GPa": 2.4, "kinetic_energy_and_motion": "Y 88%"}, {"frequency_cm-1": 236, "symmetry": "B3", "allowed_in": "Raman and infrared", "gruneisen_parameter": 1.63, "slope_cm-1_per_GPa": 2.5, "kinetic_energy_and_motion": "Y 81%, O 19%"}, {"frequency_cm-1": 236, "symmetry": "B1", "allowed_in": "Raman and infrared", "gruneisen_parameter": 1.52, "slope_cm-1_per_GPa": 2.4, "kinetic_energy_and_motion": "Y 85%"}, {"frequency_cm-1": 240, "symmetry": "A", "allowed_in": "Raman", "gruneisen_parameter": 1.67, "slope_cm-1_per_GPa": 2.7, "kinetic_energy_and_motion": "Y 89%"}, {"frequency_cm-1": 241, "symmetry": "B2", "allowed_in": "Raman and infrared", "gruneisen_parameter": 1.58, "slope_cm-1_per_GPa": 2.5, "kinetic_energy_and_motion": "Y 82%, O 18%"}, {"frequency_cm-1": 241, "symmetry": "B3", "allowed_in": "Raman and infrared", "gruneisen_parameter": 1.36, "slope_cm-1_per_GPa": 2.2, "kinetic_energy_and_motion": "Y 88%"}, {"frequency_cm-1": 283, "symmetry": "B2", "allowed_in": "Raman and infrared", "gruneisen_parameter": 1.34, "slope_cm-1_per_GPa": 2.5, "kinetic_energy_and_motion": "O 48%, Y 47%"}, {"frequency_cm-1": 284, "symmetry": "B1", "allowed_in": "Raman and infrared", "gruneisen_parameter": 1.54, "slope_cm-1_per_GPa": 2.9, "kinetic_energy_and_motion": "O 61%, Y 37%"}, {"frequency_cm-1": 291, "symmetry": "B3", "allowed_in": "Raman and infrared", "gruneisen_parameter": 1.33, "slope_cm-1_per_GPa": 2.6, "kinetic_energy_and_motion": "Y 70%, O 27%"}, {"frequency_cm-1": 293, "symmetry": "B2", "allowed_in": "Raman and infrared", "gruneisen_parameter": 1.44, "slope_cm-1_per_GPa": 2.8, "kinetic_energy_and_motion": "Y 55%, O 44%"}, {"frequency_cm-1": 293, "symmetry": "B1", "allowed_in": "Raman and infrared", "gruneisen_parameter": 1.37, "slope_cm-1_per_GPa": 2.7, "kinetic_energy_and_motion": "Y 69%, O 29%"}, {"frequency_cm-1": 295, "symmetry": "B3", "allowed_in": "Raman and infrared", "gruneisen_parameter": 1.57, "slope_cm-1_per_GPa": 3.1, "kinetic_energy_and_motion": "O 56%, Y 43%; stretches Y–O"}, {"frequency_cm-1": 309, "symmetry": "A", "allowed_in": "Raman", "gruneisen_parameter": 1.97, "slope_cm-1_per_GPa": 4.0, "kinetic_energy_and_motion": "O 93%; stretches Y–O"}, {"frequency_cm-1": 309, "symmetry": "B3", "allowed_in": "Raman and infrared", "gruneisen_parameter": 1.45, "slope_cm-1_per_GPa": 3.0, "kinetic_energy_and_motion": "O 90%"}, {"frequency_cm-1": 313, "symmetry": "B2", "allowed_in": "Raman and infrared", "gruneisen_parameter": 1.44, "slope_cm-1_per_GPa": 3.0, "kinetic_energy_and_motion": "O 90%; stretches Y–O"}, {"frequency_cm-1": 315, "symmetry": "B1", "allowed_in": "Raman and infrared", "gruneisen_parameter": 1.29, "slope_cm-1_per_GPa": 2.7, "kinetic_energy_and_motion": "O 92%; stretches Y–O"}, {"frequency_cm-1": 315, "symmetry": "B3", "allowed_in": "Raman and infrared", "gruneisen_parameter": 2.0, "slope_cm-1_per_GPa": 4.2, "kinetic_energy_and_motion": "O 83%, Y 17%; stretches Y–O"}, {"frequency_cm-1": 316, "symmetry": "B1", "allowed_in": "Raman and infrared", "gruneisen_parameter": 1.41, "slope_cm-1_per_GPa": 3.0, "kinetic_energy_and_motion": "O 92%"}, {"frequency_cm-1": 319, "symmetry": "B2", "allowed_in": "Raman and infrared", "gruneisen_parameter": 1.78, "slope_cm-1_per_GPa": 3.8, "kinetic_energy_and_motion": "O 83%, Y 16%; stretches Y–O"}, {"frequency_cm-1": 319, "symmetry": "B1", "allowed_in": "Raman and infrared", "gruneisen_parameter": 1.87, "slope_cm-1_per_GPa": 4.0, "kinetic_energy_and_motion": "O 83%, Y 17%; stretches Y–O"}, {"frequency_cm-1": 320, "symmetry": "B2", "allowed_in": "Raman and infrared", "gruneisen_parameter": 1.33, "slope_cm-1_per_GPa": 2.8, "kinetic_energy_and_motion": "O 95%; stretches Y–O"}, {"frequency_cm-1": 324, "symmetry": "A", "allowed_in": "Raman", "gruneisen_parameter": 1.57, "slope_cm-1_per_GPa": 3.4, "kinetic_energy_and_motion": "O 98%"}, {"frequency_cm-1": 324, "symmetry": "B1", "allowed_in": "Raman and infrared", "gruneisen_parameter": 1.88, "slope_cm-1_per_GPa": 4.0, "kinetic_energy_and_motion": "O 92%; stretches Y–O"}, {"frequency_cm-1": 325, "symmetry": "B3", "allowed_in": "Raman and infrared", "gruneisen_parameter": 1.24, "slope_cm-1_per_GPa": 2.7, "kinetic_energy_and_motion": "O 94%; stretches Y–O"}, {"frequency_cm-1": 328, "symmetry": "B2", "allowed_in": "Raman and infrared", "gruneisen_parameter": 2.01, "slope_cm-1_per_GPa": 4.4, "kinetic_energy_and_motion": "O 88%; stretches Y–O"}, {"frequency_cm-1": 330, "symmetry": "A", "allowed_in": "Raman", "gruneisen_parameter": 1.52, "slope_cm-1_per_GPa": 3.3, "kinetic_energy_and_motion": "O 97%; stretches Y–O"}, {"frequency_cm-1": 330, "symmetry": "B3", "allowed_in": "Raman and infrared", "gruneisen_parameter": 1.88, "slope_cm-1_per_GPa": 4.1, "kinetic_energy_and_motion": "O 90%; stretches Y–O"}, {"frequency_cm-1": 347, "symmetry": "B3", "allowed_in": "Raman and infrared", "gruneisen_parameter": 1.92, "slope_cm-1_per_GPa": 4.4, "kinetic_energy_and_motion": "O 95%; stretches Y–O"}, {"frequency_cm-1": 347, "symmetry": "B1", "allowed_in": "Raman and infrared", "gruneisen_parameter": 1.49, "slope_cm-1_per_GPa": 3.4, "kinetic_energy_and_motion": "O 96%"}, {"frequency_cm-1": 348, "symmetry": "B2", "allowed_in": "Raman and infrared", "gruneisen_parameter": 1.84, "slope_cm-1_per_GPa": 4.2, "kinetic_energy_and_motion": "O 97%; stretches Y–O"}, {"frequency_cm-1": 349, "symmetry": "B1", "allowed_in": "Raman and infrared", "gruneisen_parameter": 1.73, "slope_cm-1_per_GPa": 4.0, "kinetic_energy_and_motion": "O 96%"}, {"frequency_cm-1": 349, "symmetry": "B2", "allowed_in": "Raman and infrared", "gruneisen_parameter": 1.4, "slope_cm-1_per_GPa": 3.2, "kinetic_energy_and_motion": "O 96%; stretches Y–O"}, {"frequency_cm-1": 350, "symmetry": "B3", "allowed_in": "Raman and infrared", "gruneisen_parameter": 1.35, "slope_cm-1_per_GPa": 3.1, "kinetic_energy_and_motion": "O 96%; stretches Y–O"}, {"frequency_cm-1": 353, "symmetry": "A", "allowed_in": "Raman", "gruneisen_parameter": 1.41, "slope_cm-1_per_GPa": 3.3, "kinetic_energy_and_motion": "O 96%; stretches Y–O"}, {"frequency_cm-1": 356, "symmetry": "A", "allowed_in": "Raman", "gruneisen_parameter": 1.39, "slope_cm-1_per_GPa": 3.3, "kinetic_energy_and_motion": "O 95%; stretches Y–O"}, {"frequency_cm-1": 359, "symmetry": "A", "allowed_in": "Raman", "gruneisen_parameter": 1.42, "slope_cm-1_per_GPa": 3.4, "kinetic_energy_and_motion": "O 94%; stretches Y–O"}, {"frequency_cm-1": 361, "symmetry": "B3", "allowed_in": "Raman and infrared", "gruneisen_parameter": 1.98, "slope_cm-1_per_GPa": 4.7, "kinetic_energy_and_motion": "O 89%; stretches Y–O"}, {"frequency_cm-1": 362, "symmetry": "B2", "allowed_in": "Raman and infrared", "gruneisen_parameter": 2.02, "slope_cm-1_per_GPa": 4.8, "kinetic_energy_and_motion": "O 89%; stretches Y–O"}, {"frequency_cm-1": 365, "symmetry": "B1", "allowed_in": "Raman and infrared", "gruneisen_parameter": 2.04, "slope_cm-1_per_GPa": 4.9, "kinetic_energy_and_motion": "O 88%; stretches Y–O"}, {"frequency_cm-1": 376, "symmetry": "B1", "allowed_in": "Raman and infrared", "gruneisen_parameter": 1.77, "slope_cm-1_per_GPa": 4.4, "kinetic_energy_and_motion": "O 92%; stretches Y–O"}, {"frequency_cm-1": 377, "symmetry": "B2", "allowed_in": "Raman and infrared", "gruneisen_parameter": 1.69, "slope_cm-1_per_GPa": 4.2, "kinetic_energy_and_motion": "O 94%; stretches Y–O"}, {"frequency_cm-1": 378, "symmetry": "A", "allowed_in": "Raman", "gruneisen_parameter": 1.91, "slope_cm-1_per_GPa": 4.8, "kinetic_energy_and_motion": "O 94%; stretches Y–O"}, {"frequency_cm-1": 380, "symmetry": "B3", "allowed_in": "Raman and infrared", "gruneisen_parameter": 1.74, "slope_cm-1_per_GPa": 4.4, "kinetic_energy_and_motion": "O 92%; stretches Y–O"}, {"frequency_cm-1": 382, "symmetry": "A", "allowed_in": "Raman", "gruneisen_parameter": 1.85, "slope_cm-1_per_GPa": 4.7, "kinetic_energy_and_motion": "O 93%; stretches Y–O"}, {"frequency_cm-1": 390, "symmetry": "A", "allowed_in": "Raman", "gruneisen_parameter": 1.4, "slope_cm-1_per_GPa": 3.6, "kinetic_energy_and_motion": "O 92%; stretches Y–O"}, {"frequency_cm-1": 396, "symmetry": "A", "allowed_in": "Raman", "gruneisen_parameter": 1.43, "slope_cm-1_per_GPa": 3.8, "kinetic_energy_and_motion": "O 92%; stretches Y–O"}, {"frequency_cm-1": 396, "symmetry": "B2", "allowed_in": "Raman and infrared", "gruneisen_parameter": 1.82, "slope_cm-1_per_GPa": 4.8, "kinetic_energy_and_motion": "O 94%; stretches Y–O"}, {"frequency_cm-1": 397, "symmetry": "B1", "allowed_in": "Raman and infrared", "gruneisen_parameter": 1.81, "slope_cm-1_per_GPa": 4.8, "kinetic_energy_and_motion": "O 95%; stretches Y–O"}, {"frequency_cm-1": 397, "symmetry": "B3", "allowed_in": "Raman and infrared", "gruneisen_parameter": 1.71, "slope_cm-1_per_GPa": 4.5, "kinetic_energy_and_motion": "O 95%; stretches Y–O"}, {"frequency_cm-1": 409, "symmetry": "B2", "allowed_in": "Raman and infrared", "gruneisen_parameter": 0.92, "slope_cm-1_per_GPa": 2.5, "kinetic_energy_and_motion": "O 98%"}, {"frequency_cm-1": 410, "symmetry": "B1", "allowed_in": "Raman and infrared", "gruneisen_parameter": 0.92, "slope_cm-1_per_GPa": 2.5, "kinetic_energy_and_motion": "O 98%; stretches Y–O"}, {"frequency_cm-1": 412, "symmetry": "B3", "allowed_in": "Raman and infrared", "gruneisen_parameter": 0.95, "slope_cm-1_per_GPa": 2.6, "kinetic_energy_and_motion": "O 98%; stretches Y–O"}, {"frequency_cm-1": 424, "symmetry": "A", "allowed_in": "Raman", "gruneisen_parameter": 1.69, "slope_cm-1_per_GPa": 4.8, "kinetic_energy_and_motion": "O 96%; stretches Y–O"}, {"frequency_cm-1": 434, "symmetry": "B3", "allowed_in": "Raman and infrared", "gruneisen_parameter": 1.37, "slope_cm-1_per_GPa": 4.0, "kinetic_energy_and_motion": "O 96%; stretches Y–O"}, {"frequency_cm-1": 435, "symmetry": "B2", "allowed_in": "Raman and infrared", "gruneisen_parameter": 1.32, "slope_cm-1_per_GPa": 3.8, "kinetic_energy_and_motion": "O 96%; stretches Y–O"}, {"frequency_cm-1": 436, "symmetry": "B1", "allowed_in": "Raman and infrared", "gruneisen_parameter": 1.32, "slope_cm-1_per_GPa": 3.8, "kinetic_energy_and_motion": "O 96%; stretches Y–O"}, {"frequency_cm-1": 440, "symmetry": "A", "allowed_in": "Raman", "gruneisen_parameter": 1.68, "slope_cm-1_per_GPa": 4.9, "kinetic_energy_and_motion": "O 95%; stretches Y–O"}, {"frequency_cm-1": 453, "symmetry": "B2", "allowed_in": "Raman and infrared", "gruneisen_parameter": 1.82, "slope_cm-1_per_GPa": 5.5, "kinetic_energy_and_motion": "O 98%; stretches Y–O"}, {"frequency_cm-1": 454, "symmetry": "B1", "allowed_in": "Raman and infrared", "gruneisen_parameter": 1.82, "slope_cm-1_per_GPa": 5.5, "kinetic_energy_and_motion": "O 98%; stretches Y–O"}, {"frequency_cm-1": 459, "symmetry": "B3", "allowed_in": "Raman and infrared", "gruneisen_parameter": 1.81, "slope_cm-1_per_GPa": 5.5, "kinetic_energy_and_motion": "O 98%; stretches Y–O"}, {"frequency_cm-1": 465, "symmetry": "B1", "allowed_in": "Raman and infrared", "gruneisen_parameter": 1.67, "slope_cm-1_per_GPa": 5.2, "kinetic_energy_and_motion": "O 99%; stretches Y–O"}, {"frequency_cm-1": 466, "symmetry": "B2", "allowed_in": "Raman and infrared", "gruneisen_parameter": 1.68, "slope_cm-1_per_GPa": 5.2, "kinetic_energy_and_motion": "O 99%; stretches Y–O"}, {"frequency_cm-1": 466, "symmetry": "B3", "allowed_in": "Raman and infrared", "gruneisen_parameter": 1.63, "slope_cm-1_per_GPa": 5.0, "kinetic_energy_and_motion": "O 99%; stretches Y–O"}, {"frequency_cm-1": 482, "symmetry": "B3", "allowed_in": "Raman and infrared", "gruneisen_parameter": 1.66, "slope_cm-1_per_GPa": 5.3, "kinetic_energy_and_motion": "O 99%; stretches Y–O"}, {"frequency_cm-1": 483, "symmetry": "B2", "allowed_in": "Raman and infrared", "gruneisen_parameter": 1.63, "slope_cm-1_per_GPa": 5.2, "kinetic_energy_and_motion": "O 99%; stretches Y–O"}, {"frequency_cm-1": 485, "symmetry": "B1", "allowed_in": "Raman and infrared", "gruneisen_parameter": 1.66, "slope_cm-1_per_GPa": 5.3, "kinetic_energy_and_motion": "O 99%; stretches Y–O"}, {"frequency_cm-1": 513, "symmetry": "A", "allowed_in": "Raman", "gruneisen_parameter": 1.0, "slope_cm-1_per_GPa": 3.4, "kinetic_energy_and_motion": "O 95%; stretches Y–O"}, {"frequency_cm-1": 528, "symmetry": "B2", "allowed_in": "Raman and infrared", "gruneisen_parameter": 1.13, "slope_cm-1_per_GPa": 4.0, "kinetic_energy_and_motion": "O 95%; stretches Y–O"}, {"frequency_cm-1": 531, "symmetry": "B1", "allowed_in": "Raman and infrared", "gruneisen_parameter": 1.13, "slope_cm-1_per_GPa": 4.0, "kinetic_energy_and_motion": "O 95%; stretches Y–O"}, {"frequency_cm-1": 533, "symmetry": "B3", "allowed_in": "Raman and infrared", "gruneisen_parameter": 1.14, "slope_cm-1_per_GPa": 4.0, "kinetic_energy_and_motion": "O 95%; stretches Y–O"}, {"frequency_cm-1": 556, "symmetry": "B1", "allowed_in": "Raman and infrared", "gruneisen_parameter": 1.32, "slope_cm-1_per_GPa": 4.9, "kinetic_energy_and_motion": "O 95%; stretches Y–O"}, {"frequency_cm-1": 559, "symmetry": "B3", "allowed_in": "Raman and infrared", "gruneisen_parameter": 1.33, "slope_cm-1_per_GPa": 4.9, "kinetic_energy_and_motion": "O 94%; stretches Y–O"}, {"frequency_cm-1": 560, "symmetry": "B2", "allowed_in": "Raman and infrared", "gruneisen_parameter": 1.33, "slope_cm-1_per_GPa": 4.9, "kinetic_energy_and_motion": "O 94%; stretches Y–O"}, {"frequency_cm-1": 565, "symmetry": "A", "allowed_in": "Raman", "gruneisen_parameter": 1.18, "slope_cm-1_per_GPa": 4.4, "kinetic_energy_and_motion": "O 100%; stretches Y–O"}, {"frequency_cm-1": 571, "symmetry": "A", "allowed_in": "Raman", "gruneisen_parameter": 1.25, "slope_cm-1_per_GPa": 4.7, "kinetic_energy_and_motion": "O 100%; stretches Y–O"}, {"frequency_cm-1": 573, "symmetry": "A", "allowed_in": "Raman", "gruneisen_parameter": 1.24, "slope_cm-1_per_GPa": 4.7, "kinetic_energy_and_motion": "O 100%; stretches Y–O"}, {"frequency_cm-1": 586, "symmetry": "A", "allowed_in": "Raman", "gruneisen_parameter": 1.35, "slope_cm-1_per_GPa": 5.2, "kinetic_energy_and_motion": "O 95%; stretches Y–O"}, {"frequency_cm-1": 588, "symmetry": "A", "allowed_in": "Raman", "gruneisen_parameter": 1.34, "slope_cm-1_per_GPa": 5.2, "kinetic_energy_and_motion": "O 95%; stretches Y–O"}, {"frequency_cm-1": 593, "symmetry": "B1", "allowed_in": "Raman and infrared", "gruneisen_parameter": 1.34, "slope_cm-1_per_GPa": 5.2, "kinetic_energy_and_motion": "O 96%; stretches Y–O"}, {"frequency_cm-1": 593, "symmetry": "B3", "allowed_in": "Raman and infrared", "gruneisen_parameter": 1.34, "slope_cm-1_per_GPa": 5.3, "kinetic_energy_and_motion": "O 96%; stretches Y–O"}, {"frequency_cm-1": 596, "symmetry": "B2", "allowed_in": "Raman and infrared", "gruneisen_parameter": 1.33, "slope_cm-1_per_GPa": 5.2, "kinetic_energy_and_motion": "O 96%; stretches Y–O"}], "bulk_modulus_GPa": 151, "percent_change_of_axes_for_1_percent_of_volume": {"a": 0.34, "b": 0.33, "c": 0.33}}, "structure": {"cell": {"a": 10.577, "b": 10.575, "c": 10.584}, "sites": [["Lu", "4a", 0.033, 0, 0.25], ["Y", "4a", 0.5325, 0, 0.25], ["Y", "4b", 0.25, 0.0313, 0], ["Y", "4b", 0.25, 0.5325, 0], ["Y", "4c", 0, 0.25, 0.4664], ["Y", "4c", 0, 0.25, 0.9685], ["Y", "8d", 0.2485, 0.2502, 0.2491], ["O", "8d", 0.1069, 0.1487, 0.1215], ["O", "8d", 0.1101, 0.3478, 0.6199], ["O", "8d", 0.1181, 0.3929, 0.3466], ["O", "8d", 0.1205, 0.1093, 0.8487], ["O", "8d", 0.1512, 0.1199, 0.3894], ["O", "8d", 0.1518, 0.3796, 0.8912]], "relaxed_in": "r²SCAN", "starting_structure": "a guess, made by putting other elements into another crystal's structure, and relaxing or resizing it with learned potentials"}, "ground_state": {"method": "r²SCAN", "program": "dft", "energy_above_hull_meV_per_atom": 1, "magnetic_order": "none"}, "notes_on_the_results": {"notes": ["A separate calculation of its harmonic spectrum, by frozen waves, found no imaginary mode at its own wavevectors."]}, "run_times": {"this_property": ["r²SCAN relaxation in a fixed cell, 6 runs (40 atoms, 72 k-points): from 62 s (3 steps) to 85 s (4 steps) on 16 vCPUs (AMD EPYC), summing to 7.2 min.", "r²SCAN DFPT Γ-point phonons with their ground state, 3 runs (40 atoms, 3×3×3 k-mesh): 5.1 to 7.6 min each on 16 vCPUs (Intel Xeon), summing to 18 min.", "Together these used 6.8 vCPU-hours."]}}